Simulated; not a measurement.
{"formula": "BaSrAg2P2", "space_group": "P-3m1", "property": "Seebeck coefficient against doping and temperature", "of": {"carriers": "holes"}, "method": {"name": "Boltzmann equation at a constant relaxation time, on r²SCAN's bands with spin–orbit coupling and without rVV10", "program": "The DFT code and BoltzTraP2 26.3.1", "known_error": "In our tests on 18 doped crystals with gaps under 1 eV in r²SCAN, it missed 76 measured coefficients by 24 μV/K in the median, and nine in ten by under 100. Our checks add no k-points between the lines that a note describes, so a value can occasionally be off by several times what they show, above all where many bands cross near an edge, as in a supercell."}, "notes": ["The undoped values hang on the gap, and the coefficient above all on the assumption that electrons and holes have the same relaxation time. At 300 K they hold only for a perfect crystal, since a real one's defects can outnumber so few carriers.", "Each mass is that of one parabolic band with as many holes and the same conductivity or Seebeck coefficient. Those are of the holes alone, and count the undoped crystal's own among them.", "The values without an axis are for grains of all orientations side by side.", "While one sign of carrier conducts, the coefficient depends on how the relaxation time changes with energy, and not on its length. The second set of values has scattering in proportion to the density of states, which in doped crystals missed measurements by more, nearly always falling short, and sometimes had the wrong sign.", "The highest power factor is sought among the dopings of 10¹⁷ to 10²¹ per cm³ that give the coefficient the carriers' own sign, and leave the Fermi level within 0.5 eV of the gap.", "Doping only moves the Fermi level in the static crystal's bands, which is crude at 10²¹ per cm³. Phonon drag and polarons are left out, and whether the crystal can be so doped or so heated isn't calculated."], "caution": "Some of these results are doubtful; see the notes after them.", "values": {"net_doping_per_cm3": [1e+18, 1e+19, 1e+20, 1e+21], "seebeck_coefficient_microvolt_per_K": {"300 K": [375, 194, 62, null], "600 K": [252, 272, 116, null], "900 K": [142, 197, 156, null]}, "seebeck_coefficient_with_scattering_by_density_of_states_microvolt_per_K": {"300 K": [291, 132, 30, null], "600 K": [320, 213, 64, null], "900 K": [235, 215, 95, null]}, "seebeck_coefficient_by_axis_microvolt_per_K": {"a": {"300 K": [375, 195, 62, null], "600 K": [246, 272, 117, null], "900 K": [138, 195, 158, null]}, "c": {"300 K": [369, 187, 57, null], "600 K": [330, 266, 102, null], "900 K": [200, 220, 131, null]}}, "conductivity_over_relaxation_time_1e18_per_ohm_m_s": {"300 K": [0.12, 1.2, 11, null], "600 K": [0.32, 1.2, 11, null], "900 K": [1.6, 2.1, 9.8, null]}, "conductivity_over_relaxation_time_by_axis_1e18_per_ohm_m_s": {"a": {"300 K": [0.17, 1.7, 16, null], "600 K": [0.45, 1.7, 15, null], "900 K": [2.3, 2.9, 14, null]}, "c": {"300 K": [0.03, 0.29, 2.4, null], "600 K": [0.066, 0.27, 2.2, null], "900 K": [0.3, 0.4, 1.9, null]}}, "undoped_seebeck_coefficient_microvolt_per_K": {"300 K": 360, "600 K": 190, "900 K": 132}, "undoped_seebeck_coefficient_with_scattering_by_density_of_states_microvolt_per_K": {"300 K": 631, "600 K": 335, "900 K": 237}, "undoped_seebeck_coefficient_by_axis_microvolt_per_K": {"a": {"300 K": 342, "600 K": 181, "900 K": 128}, "c": {"300 K": 601, "600 K": 313, "900 K": 196}}, "undoped_conductivity_over_relaxation_time_1e18_per_ohm_m_s": {"300 K": 0.0023, "600 K": 0.27, "900 K": 1.6}, "undoped_conductivity_over_relaxation_time_by_axis_1e18_per_ohm_m_s": {"a": {"300 K": 0.0033, "600 K": 0.38, "900 K": 2.2}, "c": {"300 K": 0.00048, "600 K": 0.053, "900 K": 0.29}}, "undoped_carriers_of_each_sign_per_cm3": {"300 K": 1.5e+16, "600 K": 1.8e+18, "900 K": 1.2e+19}, "fermi_level_below_the_valence_band_top_eV": {"300 K": [-0.04, 0.04, 0.18, null], "600 K": [-0.1, -0.01, 0.16, null], "900 K": [-0.08, -0.04, 0.13, null]}, "conductivity_mass_in_electron_masses": {"300 K": [0.23, 0.23, 0.25, null], "600 K": [0.24, 0.24, 0.27, null], "900 K": [0.27, 0.27, 0.29, null]}, "seebeck_mass_in_electron_masses": {"300 K": [0.4, 0.42, 0.45, null], "600 K": [0.44, 0.44, 0.46, null], "900 K": [0.46, 0.46, 0.48, null]}, "highest_power_factor_over_relaxation_time_1e10_W_per_m_K2_s": {"300 K": 5.3, "600 K": 14, "900 K": 24}, "doping_at_that_power_factor_per_cm3": {"300 K": 3e+19, "600 K": 7e+19, "900 K": 1e+20}, "seebeck_coefficient_at_that_power_factor_microvolt_per_K": {"300 K": 125, "600 K": 137, "900 K": 138}, "gap_of_these_bands_eV": 0.39}, "structure": {"cell": {"a": 4.438, "c": 8.542}, "sites": [["Ba", "1a", 0, 0, 0], ["Sr", "1b", 0, 0, 0.5], ["Ag", "2d", "1/3", "2/3", 0.2653], ["P", "2d", "1/3", "2/3", 0.7391]], "relaxed_in": "r²SCAN+rVV10", "starting_structure": "a calculated one from the Open Quantum Materials Database"}, "ground_state": {"method": "r²SCAN+rVV10", "program": "dft", "energy_above_hull_meV_per_atom": 0, "magnetic_order": "none"}, "notes_on_the_results": {"notes": ["The undoped crystal's own electrons and holes change the coefficient by 10 μV/K or more up to 10¹⁹ per cm³ at 600 K and up to 10¹⁹ at 900 K, and the second set's often at heavier doping and lower temperature too. Those values hang on the gap, and on giving electrons and holes the same relaxation time. r²SCAN usually makes a gap too narrow. HSE06 gives these bands a gap of 0.72 eV.", "The bands have a gap of 0.39 eV, against a gap of 0.40 eV without spin–orbit coupling.", "Within 0.3 eV of their top, the valence bands have maxima at Γ (one valley) and at Γ (one valley, 0.03 eV lower).", "The sums count the calculated bands' states within 1.2 eV of the band edges, with BoltzTraP2's limit on the Fermi function's argument (fd._FD_XMAX) set to 60. For the second set, our script finds the mean squared velocity at each energy in bins of 0.005 meV, on up to eight randomly shifted k-meshes.", "BoltzTraP2 interpolated the bands from 346 k-points that symmetry leaves distinct, and misses further points near the edges by about 1 meV. The crystal's lattice planes lie up to 8.5 Å apart, so each k-point near a band edge was put on a line of 20 across the zone, at right angles to those planes. As a check, the sums were repeated with lines of half as many, and with a Fourier series that is smoother from one line to the next, each time with other random shifts. That changes the given tables of Seebeck coefficients and conductivities by 1% or less, with a coefficient's size taken as at least 86 μV/K and at most 500.", "A null Seebeck coefficient at one doping is where the Fermi level would lie over 0.5 eV beyond the gap, which wasn't calculated.", "The remaining notes are on the crystal's structure and ground state.", "In r²SCAN+rVV10, a gap as narrow as this crystal's is often half the real one, or less."]}, "run_times": {"this_property": ["r²SCAN single point, 2 runs (6 atoms): 12 s (75 k-points) and 18 s (375 k-points) on 4 vCPUs (Intel Xeon).", "r²SCAN single point with band energies, 2 runs (6 atoms, 196 k-points): 25 s (bands at 118 k-points) and 28 s (bands at 38 k-points) on 4 vCPUs (Intel Xeon).", "r²SCAN+SOC single point with band energies, 3 runs (6 atoms, 196 k-points): from 8 s (bands at 32 k-points) to 16 s (bands at 109 k-points) on 16 vCPUs (AMD EPYC), summing to 34 s.", "r²SCAN+SOC single point with band energies (6 atoms, 196 k-points, bands at 9 k-points): 43 s on 4 vCPUs (Intel Xeon).", "r²SCAN+SOC single point with band energies (6 atoms, 196 k-points, bands at 198 k-points): 5.1 min on 4 vCPUs (Intel Xeon).", "BoltzTraP2, band interpolation and Boltzmann transport, 3 runs (6 atoms, 7 bands): from 33 s to 68 s (both of those: 346 irreducible k-points) on 4 vCPUs (AMD EPYC), summing to 2.5 min.", "BoltzTraP2, band interpolation and search for valleys (6 atoms, 7 bands, 154 irreducible k-points): 17 s on 4 vCPUs (AMD EPYC).", "Together these used 49 vCPU-minutes."]}}